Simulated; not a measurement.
{"formula": "ThS2", "space_group": "Pnma", "property": "relaxed structure and ground state", "method": {"name": "vdW-DF2", "program": "VASP 6.6.1", "in_general": "The crystal is relaxed with density functional theory in VASP, a plane-wave PAW code, using vdW-DF2, a nonlocal van der Waals functional, with spin. DFT starts from a learned potential's guess (PET-MAD or PET-OMat) where that lies near the starting structure, and from the starting structure too where the guess goes far. A few collinear magnetic orders are tried wherever a moment survives, and the relaxation keeps the starting symmetry unless such an order lowers it. All this is at 0 K, for perfectly ordered crystals, without zero-point energy, spin–orbit coupling or a Hubbard U. VASP gives the energies, forces and stresses, and our own optimiser moves the atoms and the cell, with the stress corrected for the finite cutoff."}, "notes": ["Thorium has no stable isotope, so this crystal is radioactive."], "values": {"volume_Å3_per_atom": 24.53, "density_g_per_cm3": 6.68, "formation_energy_eV_per_atom": -2.212, "band_gap_eV": 1.46, "least_direct_gap_eV": 1.46, "magnetic_order": "none"}, "structure": {"cell": {"a": 7.475, "b": 4.436, "c": 8.876}, "sites": [["Th", "4c", 0.2521, 0.25, 0.112], ["S", "4c", 0.3606, 0.25, 0.426], ["S", "4c", 0.476, 0.25, 0.8373]], "relaxed_in": "vdW-DF2", "starting_structure": "a measured one from the Crystallography Open Database", "before_relaxation": {"space_group": "Pnma", "cell": {"a": 7.267, "b": 4.273, "c": 8.615}, "sites": [["Th", "4c", 0.2474, 0.25, 0.1198], ["S", "4c", 0.3597, 0.25, 0.4302], ["S", "4c", 0.4703, 0.25, 0.8338]]}}, "measured": ["Measured at an unlisted temperature: a = 7.267 Å, b = 4.273 Å and c = 8.615 Å (Zeitschrift für Naturforschung A 39, 778, 1984; COD 7222862). The relaxed volume is 10.0% larger. In the measured cell, the relaxed fractional coordinates put every atom within 0.08 Å of its measured place."], "notes_on_the_results": {"notes": ["Relaxed ThS₂: space group Pnma, 12 atoms in the primitive cell, 24.53 Å³ per atom, 6.68 g/cm³", "Neighbours: Th has 9 S (7 at 2.89 to 3.04 and 2 at 3.44 Å). S1 has 4 Th (2 at 2.89, 1 at 2.90 and 1 at 2.95 Å). S2 has 5 Th (1 at 2.96, 2 at 3.04 and 2 at 3.44 Å).", "Formation energy: −2.212 eV per atom, from fcc Th (space group Fm-3m) and orthorhombic S₈ (space group Fddd).", "Magnetism: no moments survive from a start with parallel spins.", "Band gap (vdW-DF2): 1.46 eV, direct, at Γ."]}, "run_times": {"this_calculation": ["VASP, vdW-DF2 single point, 2 runs (12 atoms): 97 s (24 k-points, spin-polarised, light settings) and 2.6 min (72 k-points) on 16 vCPUs (AMD EPYC).", "The learned potential PET-OMat, finite-difference Hessian to precondition DFT's relaxation (12 atoms): 7 s on 4 vCPUs (AMD EPYC).", "VASP, vdW-DF2 relaxation (12 atoms, 24 k-points, 6 steps): 4.9 min on 16 vCPUs (AMD EPYC).", "VASP, vdW-DF2 single point with band energies (12 atoms, 45 k-points, bands at 71 k-points): 3.6 min on 16 vCPUs (AMD EPYC).", "Together these used 3.4 vCPU-hours."]}}